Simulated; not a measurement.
{"formula": "ZrRh3", "space_group": "Pm-3m", "property": "the elastic constants, and the bulk, shear and Young's moduli", "method": {"name": "small strains, starting from the crystal as relaxed in vdW-DF3-opt2", "program": "VASP 6.6.1", "run_in": "vdW-DF3-opt2", "as_run": ["VASP strained the relaxed crystal, in vdW-DF3-opt2."], "in_general": "The cell is strained slightly along each independent direction, its atoms are relaxed, and the elastic constants are read from the stresses, in the ground state's own method and magnetic order. The moduli are Hill's means for a dense polycrystal at 0 K. They say how a perfect crystal gives at first, and nothing of when it yields or breaks. Our DFT code, VASP or ABINIT gives the forces and stresses, and our own scripts fit the constants to them. Outside our DFT code they also relax the atoms, and they correct VASP's stress for its cutoff."}, "notes": ["VASP strained the relaxed crystal, in vdW-DF3-opt2."], "structure": {"cell": {"a": 3.929}, "sites": [["Zr", "1a", 0, 0, 0], ["Rh", "3c", 0, 0.5, 0.5]], "relaxed_in": "vdW-DF3-opt2", "starting_structure": "a measured one from the Crystallography Open Database"}, "values": {"bulk_modulus_in_GPa": 227, "shear_modulus_in_GPa": 120, "Young's_modulus_in_GPa": 305}, "notes_on_the_results": {"notes": ["Elastic constants in GPa (atoms relaxed under strains of about 2%): C₁₁ = 339, C₁₂ = 171, C₄₄ = 151.", "A polycrystal, by Hill's mean: bulk modulus 227 GPa, shear modulus 120 GPa, Young's modulus 305 GPa, Poisson's ratio 0.28."]}, "run_times": {"this_calculation": ["The learned potential PET-OMat, finite-difference Hessian to precondition DFT's relaxation, 2 runs (4 atoms): 1 s each on 4 vCPUs (Intel Xeon).", "VASP, vdW-DF3-opt2 relaxation in a fixed cell for the elastic constants, 2 runs (4 atoms, 19×19×19 k-mesh, 1 step): 5.9 to 7.9 min each on 16 vCPUs.", "Together these used 3.7 vCPU-hours."]}}